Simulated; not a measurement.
{"compound": "Ru(C18H24)", "formula": "C18H24Ru", "g_per_mol": 341.5, "ligands_with_charges_guessed_from_their_bond_lengths": {"C18H24": "CC(C)C(c1ccc[cH-]1)C([c-]1cccc1)C(C)C, bound by 10 C"}, "crystal": "The start is a measured structure (at 100 K, David E. Herbert et al., 2010, doi:10.1021/ja9087049; COD 4101879). As it's used here, it's in P2_1 and is made of molecules, with 2 C18H24Ru in a primitive cell.", "method": "Plane-wave PAW DFT in VASP 6.6.1, at 520 eV, without spin–orbit coupling. rev-vdW-DF2 relaxed the crystal, with its cell and in its starting symmetry unless a mode at Γ proved clearly unstable, and the free molecule. r²SCAN-D4, r²SCAN+rVV10 and, in all but the dearest crystals, PBE0-D4 are single points on those structures. The compound is taken to stay this crystal and to evaporate whole: melting, other crystal forms, the loss of a ligand and decomposition weren't calculated, so a value doesn't show that it can be sublimed. Each molecule is in a cube that keeps it over 9 Å from its images, with a dipole correction. The crystal's k-mesh is 2×2×2 for its energies, in a primitive cell of 8.0×8.6×10.5 Å. PBE0's exact exchange is cut off at 7 Å in both phases. No larger or smaller molecule was tried in the vapour. Its vibrations weren't calculated, so it has no vapour pressure, and the crystal's stability is untested.", "known_errors": ["In a check against measurements, rev-vdW-DF2 met our marks for enthalpies and temperatures, but missed our mark for changes between like compounds. They're mostly halides, carbonyls, cyclopentadienyls and β-diketonates, with no amide or alkoxide. Some vibrations, single points and gases' shapes were redone after its first scores.", "On 69 measured crystals the enthalpy's mean error was 13% in rev-vdW-DF2, 13% in r²SCAN-D4, 19% in r²SCAN+rVV10 and 11% in PBE0-D4, with biases of +8%, +3%, +17% and +3%. Part of that is the measurements', as two of one compound differ by 13% on average, in the 39 that have several. In rev-vdW-DF2 the change between 92 like pairs was off by 14 kJ/mol (81% of its mean size), with the right sign in 40 of the 53 changes of 10 kJ/mol or more.", "On 29, the kelvins at which a measured pressure is reached were off by 8%, 12%, 8% and 12%, in that order of methods, and the pressures by a mean 1.0, 1.6, 1.0 and 1.7 powers of ten. For the 16 metal-organics, hypothetical packings included, log10 of the calculated pressure over the measured one averaged +1.2, +1.9, +0.1 and +2.4, and 9 M(acac)3's entropies of sublimation were 12 to 20% too high, which r²SCAN+rVV10's high enthalpies offset.", "Hypothetical packings were off by 24% in 25 enthalpies and 15% in 6 temperatures, in rev-vdW-DF2. The worst temperature, ZrBr4's, was off by -44%.", "A second DFT program, our DFT code, repeated 44 early crystals' static energies on the same structures. It differed by a mean 1.5% in r²SCAN+rVV10, but was always lower in rev-vdW-DF2: by 4 to 7% for compounds with carbon, and by up to 18% for halides.", "In small crystals, 680 eV (six tested) or finer grids (five) moved the static energies by 0.6% at most. Another 3 Å on the least vacuum and the mesh's least repeat (eleven) moved them by up to 0.3%, or 2% in SbI3. A larger cell for the vibrations moved six crystals' entropies by up to 1.6%, and their lowest optical modes by up to 7%, but in 39 whose first cell had forces of over 0.04 eV/Å it moved the entropy by up to 6%, and in 17 of those a low mode by 10 to 58%. ", "For a random 30 early molecules of over 35 atoms, a longer search of the gas's shapes, from another seed, gained at most 0.6 kJ/mol (0.3% of the static energy). "], "spin": {"net_unpaired_electrons": "0", "about": "No other spin of the crystal's own molecule was calculated."}, "sublimation": [{"change": "Ru(C18H24), crystal → Ru(C18H24), gas", "static_energy_kJ_per_mol": {"rev-vdW-DF2": 124.9, "r²SCAN-D4": 111.0, "r²SCAN+rVV10": 131.1, "PBE0-D4": 105.2, "range": "25.9 kJ/mol, 22% of their mean size"}, "enthalpy_at_298_K_kJ_per_mol_guessed_as_2RT_less": {"rev-vdW-DF2": 119.9, "r²SCAN-D4": 106.1, "r²SCAN+rVV10": 126.1, "PBE0-D4": 100.2, "range": "25.9 kJ/mol, 23% of their mean size"}}], "parts_of_the_first_static_energy_kJ_per_mol": {"parting_the_rigid_molecules_in_rev-vdW-DF2": 127.0, "their_relaxing_in_the_gas_in_rev-vdW-DF2": -2.1, "the_D4_term_of_r²SCAN-D4": 72.3, "the_D4_term_of_PBE0-D4": 115.5}, "in_rev-vdW-DF2": {"mean_bonds_Å": {"measured": {"Ru–C": 2.166}, "relaxed_crystal": {"Ru–C": 2.174}, "gas": {"Ru–C": 2.174}}, "crystal": {"density_g_per_cm3": 1.576, "short_contacts_between_molecules_Å": {"C···H": 2.69, "H···H": 2.19, "C···C": 3.41, "Ru···C": 4.15}, "space_group": "P2_1", "hall_symbol": "P 2yb", "cell_Å_and_degrees": [7.981, 10.477, 8.615, 90.0, 93.02, 90.0], "fractional_sites": "Ru 0.7625 0.0185 0.6240; C 0.8805 0.7553 0.1594; C 0.0097 0.9703 0.1240; C 0.5718 0.2729 0.1442; C 0.4195 0.0635 0.1464; C 0.8464 0.8987 0.1482; C 0.5918 0.1276 0.1505; C 0.7580 0.9435 0.2941; C 0.7049 0.0878 0.2935; C 0.0192 0.9417 0.6789; C 0.9015 0.8412 0.7036; C 0.5184 0.0956 0.6938; C 0.6396 0.1967 0.7081; C 0.9959 0.9837 0.5199; C 0.8048 0.8211 0.5603; C 0.5109 0.0515 0.5350; C 0.7079 0.2147 0.5587; C 0.8585 0.9115 0.4456; C 0.6327 0.1227 0.4500; H 0.9369 0.7193 0.0539; H 0.7638 0.7016 0.1754; H 0.9689 0.7323 0.2581; H 0.1012 0.9540 0.2224; H 0.9902 0.0740 0.1117; H 0.0670 0.9365 0.0179; H 0.4920 0.3020 0.0418; H 0.6945 0.3207 0.1378; H 0.5114 0.3095 0.2477; H 0.3474 0.0953 0.2451; H 0.4283 0.9586 0.1512; H 0.3455 0.0889 0.0393; H 0.7601 0.9160 0.0455; H 0.6564 0.0977 0.0458; H 0.6415 0.8862 0.2983; H 0.8215 0.1449 0.2893; H 0.1133 0.9787 0.7632; H 0.8886 0.7880 0.8108; H 0.4427 0.0593 0.7855; H 0.6732 0.2510 0.8129; H 0.0648 0.0611 0.4677; H 0.7018 0.7535 0.5408; H 0.4324 0.9735 0.4892; H 0.8062 0.2822 0.5312"}, "gas": {"Ru(C18H24)": {"search": "The learned potential OrbMol-v2 relaxed 24 shaken starts, with any groups turned, and no other isomer tried. DFT relaxed the shape that it has in the crystal's start, and the potential's lowest. They ended within 0.3 kJ/mol.", "ligand_atoms_at_bonding_distance": "Ru has 10 C", "dipole_D": 1.36, "structure_Å": "Ru -1.372 0.103 -0.002; C 2.746 0.938 -2.763; C 2.796 -1.463 -2.013; C 2.565 -1.339 2.772; C 2.976 1.028 2.023; C 2.722 -0.004 -1.554; C 2.687 -0.404 1.563; C 1.494 0.304 -0.663; C 1.430 -0.524 0.668; C -1.964 -0.562 -2.051; C -2.018 0.869 -2.021; C -1.865 0.851 2.044; C -2.132 -0.556 2.013; C -0.628 -0.967 -1.700; C -0.720 1.350 -1.647; C -0.481 1.050 1.698; C -0.920 -1.226 1.645; C 0.156 0.219 -1.409; C 0.116 -0.240 1.410; H 3.655 0.782 -3.364; H 2.724 1.995 -2.448; H 1.875 0.763 -3.414; H 1.934 -1.718 -2.652; H 2.816 -2.169 -1.168; H 3.708 -1.632 -2.606; H 3.485 -1.321 3.376; H 2.385 -2.380 2.457; H 1.727 -1.035 3.420; H 2.161 1.409 2.659; H 3.105 1.722 1.178; H 3.902 1.059 2.619; H 3.623 0.209 -0.949; H 3.548 -0.750 0.962; H 1.586 1.368 -0.373; H 1.361 -1.590 0.378; H -2.775 -1.229 -2.334; H -2.879 1.484 -2.270; H -2.567 1.632 2.325; H -3.077 -1.035 2.260; H -0.282 -1.996 -1.623; H -0.438 2.394 -1.515; H 0.015 2.016 1.623; H -0.797 -2.300 1.513"}}}, "run_times": ["r²SCAN single point on a molecule, to choose its spin, in VASP (43 atoms): 64 s on 16 vCPUs (AMD EPYC).", "rev-vdW-DF2 relaxation of a crystal and its cell in VASP (86 atoms): 816 s on 16 vCPUs (AMD EPYC).", "single points on a crystal, up to r²SCAN+rVV10, in VASP (86 atoms): 223 s on 16 vCPUs (AMD EPYC).", "single points on a crystal, up to PBE0, in VASP (86 atoms): 1,002 s on 16 vCPUs (Intel Xeon).", "rev-vdW-DF2 single point on a molecule in its crystal's shape, in VASP (43 atoms): 107 s on 16 vCPUs (AMD EPYC).", "a search of a molecule's shapes, with the learned potential OrbMol-v2 (43 atoms): 136 s on 8 vCPUs (Intel Xeon).", "rev-vdW-DF2 relaxation of a molecule in VASP, 2 runs (43 atoms): 571 to 1,158 s each on 16 vCPUs (AMD EPYC).", "single points on a molecule, up to r²SCAN+rVV10, in VASP (43 atoms): 379 s on 16 vCPUs (AMD EPYC).", "single points on a molecule, up to PBE0, in VASP (43 atoms): 393 s on 16 vCPUs (AMD EPYC)."]}